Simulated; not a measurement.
{"formula": "CsGdCdS3", "space_group": "Cmcm", "property": "relaxed structure and formation energy", "method": {"name": "r²SCAN+rVV10", "program": "dft"}, "notes": ["A learned potential took the relaxation's first steps, and DFT finished it. No distortion of lower symmetry was looked for, except any that an order of spins or orbitals brings, so the crystal may be unstable against one.", "The hull is built from a list of measured and predicted phases of these elements, in the same method. Most of those were relaxed by a learned potential and then loosely by DFT, which in a few left the potential's cell as it was.", "A label such as S1 counts that element's sites, in the structure's order.", "Our list of phases has no other structure of this formula, so none was compared.", "Its gap is called direct or indirect in the zone of the magnetic cell, which is twice as large as the crystal's primitive cell and folds its bands.", "The gap in r²SCAN+rVV10 is typically 20 to 30% too narrow, by our tests.", "r²SCAN+rVV10 can choose the wrong magnetic order, or give one to a crystal that really has none."], "values": {"formation_energy_eV_per_atom": -1.679, "energy_above_hull_meV_per_atom": 9, "cohesive_energy_eV_per_atom": 4.28, "band_gap_eV": 3.04, "gap_is_direct": false, "least_direct_gap_eV": 3.08, "density_g_per_cm3": 4.83, "volume_Å3_per_atom": 28.56, "magnetic_order": "antiferromagnetic", "kind_of_order_is_decided_in_this_method": true, "net_moment_μB_per_formula_unit": 0.0, "dimensions_of_bonding": 3, "is_polar": false, "nearest_neighbours_Å": {"Cd–S": 2.48, "Gd–S": 2.8, "Cs–S": 3.5}, "neighbours": {"Cs": "8 S (2 at 3.50, 2 at 3.69 and 4 at 3.73 Å)", "Gd": "6 S (4 at 2.80 and 2 at 2.83 Å) and 4 Cd at 3.47 Å [GdS₆ octahedron, angles 84 to 96°]", "Cd": "4 S (2 at 2.48 and 2 at 2.57 Å) and 4 Gd at 3.47 Å [CdS₄ tetrahedron, angles 106 to 125°]", "S1": "2 Cd at 2.57 Å, 2 Gd at 2.83 Å and 2 Cs at 3.50 Å", "S2": "1 Cd at 2.48 Å, 2 Gd at 2.80 Å and 3 Cs (1 at 3.69 and 2 at 3.73 Å)"}, "shortest_distances_of_other_pairs_Å": {"Cs–Cd": 3.91}, "lowest_mixture_of_other_formulas": [{"formula": "CsGdS2", "space_group": "P6_3/mmc", "share_of_atoms": 0.667, "formation_energy_eV_per_atom": -2.139}, {"formula": "CdS", "space_group": "P6_3mc", "share_of_atoms": 0.333, "formation_energy_eV_per_atom": -0.786, "structure_is_from": "the Materials Project"}], "energy_above_that_mixture_meV_per_atom": 9}, "structure": {"cell": {"a": 4.149, "b": 15.3, "c": 10.797}, "sites": [["Cs", "4c", 0, 0.2613, 0.25], ["Gd", "4a", 0, 0, 0], ["Cd", "4c", 0, 0.5443, 0.25], ["S", "4c", 0, 0.9452, 0.25], ["S", "8f", 0, 0.3813, 0.5461]], "relaxed_in": "r²SCAN+rVV10", "before_relaxation": {"source": "a calculated one, made by putting other elements into a structure from the Materials Project or the Crystallography Open Database and relaxing it with the learned potential PET-OMat", "space_group": "Cmcm", "cell": {"a": 4.218, "b": 15.753, "c": 10.905}, "sites": [["Cs", "4c", 0, 0.2625, 0.25], ["Gd", "4a", 0, 0, 0], ["Cd", "4c", 0, 0.542, 0.25], ["S", "4c", 0, 0.9455, 0.25], ["S", "8f", 0, 0.3857, 0.5462]]}}, "notes_on_the_results": {"notes": ["Through its 6 S, Gd shares edges with 2 Gd and 4 Cd, and corners with 2 Gd (Gd–S–Gd 145°). Through its 4 S, Cd shares edges with 4 Gd, and corners with 2 Cd (Cd–S–Cd 108°). That count leaves out Cs.", "The formation energy is relative to bcc Cs, ferromagnetic hcp Gd, hcp Cd and orthorhombic S₈.", "The relaxed crystal is itself among the listed phases, one from Alexandria."], "on_the_method": {"known_error": "On compounds with a large volume per atom in our tests, it missed measured formation enthalpies by 0.06 eV per atom and volumes by 1.7% on average. Its competing phases and elements may have used any of our builds. Put on one zero, their energies agreed within 0.13 meV per atom in nine of ten, but about one magnetic run in fifty ended in another state."}}, "run_times": {"relaxation_and_ground_state": ["r²SCAN+rVV10 single point, 3 runs (12 atoms, 48 k-points, spin-polarised): from 25 s (light settings) to 30 s on 4 vCPUs (Intel Xeon), summing to 82 s.", "r²SCAN+rVV10 single point, 11 runs (spin-polarised): from 9 s (12 atoms, 144 k-points) to 24 s (24 atoms, 24 k-points, light settings) on 16 vCPUs, summing to 2.8 min.", "r²SCAN+rVV10 relaxation (12 atoms, 48 k-points, spin-polarised, 6 steps): 26 s on 16 vCPUs (Intel Xeon).", "r²SCAN+rVV10 single point with band energies, 2 runs (24 atoms, 72 k-points, spin-polarised): 53 s (bands at 37 k-points) and 70 s (bands at 68 k-points) on 16 vCPUs (AMD EPYC).", "Together these used 91 vCPU-minutes."]}}